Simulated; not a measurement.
{"material": "amorphous Zr₀.₆Nb₀.₄O₂.₂ on 4H-SiC", "family": "amorphous insulators on GaN and silicon carbide", "design": {"channel": "4H-SiC", "host": "Zr", "guest": "Nb", "share": 0.4, "nitrogen": 0}, "what": "one periodic stack of amorphous Zr₀.₆Nb₀.₄O₂.₂ and 4H-SiC(0001), with two interfaces", "formula": "Nb12Zr18C120H24O78Si120", "method": "Quenched from the melt with the learned potential PET-MAD, and partly relaxed in r²SCAN with the channel's inner planes held. The barriers use this stack's line-up, HSE06 edges for the channel, and dielectric-dependent PBE0 edges for the vibrating glass. The channel is two mirrored halves, whose backs are capped with hydrogen and face each other across a gap.", "check_against_measurements": {"summary": "Barriers for holes were compared with 18 photoemission values from three groups, mostly of simple oxides on GaN. A change of insulator within one group's values was 0.63 eV off, against 1.03 eV for predicting no change, but among the metal oxides alone it was hardly better than predicting no change. Barriers for electrons failed the same check (1.6 eV off, no better than no change), and oxynitrides, the interface's own dipole and the other properties are unchecked.", "properties": {"barrier for holes": {"bar": "missed, with an error in a change of 0.63 eV, where 0.5 was allowed and predicting no change gives 1.03", "least_change_taken_as_resolved": "0.65 eV"}}, "failed": {"barrier for electrons": "an error in a change of 1.63 eV, against a bar of 0.50 and 1.60 for predicting no change"}}, "known_limit": "Against 12 measured cases on GaN and SiC, ten of this method's conduction edges were within about 0.8 eV, as often high as low. MgO's was about 3 eV too low, and that of an oxide of Al and Ti 1.5 eV too high. So a change in the barrier for electrons between insulators was no better than predicting none.", "caveats": ["By our own rule, a cell is partly crystallised if its cations' strongest Bragg peak is over half a perfect crystal's. Glassy ones have 0.15 to 0.4 of it, and some lie between.", "The hybrid's gaps of these glasses can miss those of real films by about 2 eV either way. Silica's is 9.9 eV against a measured 8.9 (Afanas'ev and Stesmans, 2000), and MgO's barriers on GaN are 2.3 eV for holes and 0.1 for electrons, against a measured 1.2 and 2.8 (Supardan and colleagues, 2019)."], "quench_ps": 13.8, "partly_crystallised": false, "strongest_bragg_peak_of_the_cations": 0.409, "barriers_ev": {"electrons": -0.472, "holes": 2.59}, "r2scan_gap_at_one_k_point_ev": 1.44, "largest_force_left_ev_angstrom": 0.218, "structure_from_learned_potential": {"lattice_angstrom": [[9.228, 5.328, 0.0], [-9.228, 5.328, 0.0], [0.0, 0.0, 46.346]], "sites_fractional": [["Si", 0.997, 0.5007, 0.592], ["Si", 0.1657, 0.8362, 0.5913], ["Si", 0.0028, 0.0063, 0.5929], ["Si", 0.167, 0.3372, 0.592], ["Si", 0.3309, 0.67, 0.5915], ["Si", 0.335, 0.1717, 0.5914], ["Si", 0.5005, 0.5074, 0.5916], ["Si", 0.6655, 0.8372, 0.5912], ["Si", 0.4999, 0.0032, 0.59], ["Si", 0.6645, 0.3365, 0.5917], ["Si", 0.8333, 0.669, 0.5922], ["Si", 0.8319, 0.168, 0.5906], ["C", 0.164, 0.6675, 0.578], ["C", 0.333, 0.0037, 0.5776], ["C", 0.1683, 0.1712, 0.578], ["C", 0.3325, 0.5039, 0.578], ["C", 0.498, 0.8351, 0.5772], ["C", 0.5002, 0.3389, 0.578], ["C", 0.668, 0.6711, 0.578], ["C", 0.8341, 0.002, 0.578], ["C", 0.6661, 0.1705, 0.5774], ["C", 0.8321, 0.5015, 0.578], ["C", 0.9993, 0.837, 0.5787], ["C", 0.9996, 0.3354, 0.5781], ["Si", 0.166, 0.6665, 0.5373], ["Si", 0.3331, 0.0006, 0.537], ["Si", 0.1669, 0.1674, 0.5374], ["Si", 0.3331, 0.5005, 0.5373], ["Si", 0.4994, 0.8333, 0.5369], ["Si", 0.5, 0.3345, 0.5372], ["Si", 0.6671, 0.6674, 0.5373], ["Si", 0.8337, 0.0001, 0.5373], ["Si", 0.6666, 0.1675, 0.5369], ["Si", 0.8331, 0.5002, 0.5373], ["Si", 0.9996, 0.834, 0.5376], ["Si", 0.0, 0.3337, 0.5373], ["C", 0.1667, 0.5, 0.5235], ["C", 0.3333, 0.8333, 0.5235], ["C", 0.1667, 1.0, 0.5235], ["C", 0.3333, 0.3333, 0.5235], ["C", 0.5, 0.6667, 0.5235], ["C", 0.5, 0.1667, 0.5235], ["C", 0.6667, 0.5, 0.5235], ["C", 0.8333, 0.8333, 0.5235], ["C", 0.6667, 1.0, 0.5235], ["C", 0.8333, 0.3333, 0.5235], ["C", 0.0, 0.6667, 0.5235], ["C", 0.0, 0.1667, 0.5235], ["Si", 0.1667, 0.5, 0.4826], ["Si", 0.3333, 0.8333, 0.4826], ["Si", 0.1667, 1.0, 0.4826], ["Si", 0.3333, 0.3333, 0.4826], ["Si", 0.5, 0.6667, 0.4826], ["Si", 0.5, 0.1667, 0.4826], ["Si", 0.6667, 0.5, 0.4826], ["Si", 0.8333, 0.8333, 0.4826], ["Si", 0.6667, 1.0, 0.4826], ["Si", 0.8333, 0.3333, 0.4826], ["Si", 0.0, 0.6667, 0.4826], ["Si", 0.0, 0.1667, 0.4826], ["C", 0.1667, 0.6667, 0.469], ["C", 0.3333, 0.0, 0.469], ["C", 0.1667, 0.1667, 0.469], ["C", 0.3333, 0.5, 0.469], ["C", 0.5, 0.8333, 0.469], ["C", 0.5, 0.3333, 0.469], ["C", 0.6667, 0.6667, 0.469], ["C", 0.8333, 0.0, 0.469], ["C", 0.6667, 0.1667, 0.469], ["C", 0.8333, 0.5, 0.469], ["C", 0.0, 0.8333, 0.469], ["C", 0.0, 0.3333, 0.469], ["Si", 0.1667, 0.6667, 0.4283], ["Si", 0.3333, 0.0, 0.4283], ["Si", 0.1667, 0.1667, 0.4283], ["Si", 0.3333, 0.5, 0.4283], ["Si", 0.5, 0.8333, 0.4283], ["Si", 0.5, 0.3333, 0.4283], ["Si", 0.6667, 0.6667, 0.4283], ["Si", 0.8333, 0.0, 0.4283], ["Si", 0.6667, 0.1667, 0.4283], ["Si", 0.8333, 0.5, 0.4283], ["Si", 0.0, 0.8333, 0.4283], ["Si", 0.0, 0.3333, 0.4283], ["C", 1.0, 0.5, 0.4148], ["C", 0.1667, 0.8333, 0.4148], ["C", 0.0, 0.0, 0.4148], ["C", 0.1667, 0.3333, 0.4148], ["C", 0.3333, 0.6667, 0.4148], ["C", 0.3333, 0.1667, 0.4148], ["C", 0.5, 0.5, 0.4148], ["C", 0.6667, 0.8333, 0.4148], ["C", 0.5, 1.0, 0.4148], ["C", 0.6667, 0.3333, 0.4148], ["C", 0.8333, 0.6667, 0.4148], ["C", 0.8333, 0.1667, 0.4148], ["Si", 1.0, 0.5, 0.374], ["Si", 0.1667, 0.8333, 0.374], ["Si", 0.0, 0.0, 0.374], ["Si", 0.1667, 0.3333, 0.374], ["Si", 0.3333, 0.6667, 0.374], ["Si", 0.3333, 0.1667, 0.374], ["Si", 0.5, 0.5, 0.374], ["Si", 0.6667, 0.8333, 0.374], ["Si", 0.5, 1.0, 0.374], ["Si", 0.6667, 0.3333, 0.374], ["Si", 0.8333, 0.6667, 0.374], ["Si", 0.8333, 0.1667, 0.374], ["C", 0.1667, 0.6667, 0.3604], ["C", 0.3333, 0.0, 0.3604], ["C", 0.1667, 0.1667, 0.3604], ["C", 0.3333, 0.5, 0.3604], ["C", 0.5, 0.8333, 0.3604], ["C", 0.5, 0.3333, 0.3604], ["C", 0.6667, 0.6667, 0.3604], ["C", 0.8333, 0.0, 0.3604], ["C", 0.6667, 0.1667, 0.3604], ["C", 0.8333, 0.5, 0.3604], ["C", 0.0, 0.8333, 0.3604], ["C", 0.0, 0.3333, 0.3604], ["H", 0.1667, 0.6667, 0.3373], ["H", 0.3333, 0.0, 0.3373], ["H", 0.1667, 0.1667, 0.3373], ["H", 0.3333, 0.5, 0.3373], ["H", 0.5, 0.8333, 0.3373], ["H", 0.5, 0.3333, 0.3373], ["H", 0.6667, 0.6667, 0.3373], ["H", 0.8333, 0.0, 0.3373], ["H", 0.6667, 0.1667, 0.3373], ["H", 0.8333, 0.5, 0.3373], ["H", 0.0, 0.8333, 0.3373], ["H", 0.0, 0.3333, 0.3373], ["Si", 0.0013, 0.5042, 0.001], ["Si", 0.168, 0.8374, 0.0024], ["Si", 0.9981, 0.0028, 0.9991], ["Si", 0.1662, 0.3349, 0.9995], ["Si", 0.3325, 0.6692, 0.001], ["Si", 0.3325, 0.1626, 0.9991], ["Si", 0.4971, 0.5018, 0.9984], ["Si", 0.6665, 0.8331, 0.999], ["Si", 0.4973, 0.9986, 0.0], ["Si", 0.6679, 0.3356, 0.9991], ["Si", 0.8371, 0.6692, 0.0002], ["Si", 0.8322, 0.1709, 0.9993], ["C", 0.1667, 0.6698, 0.0146], ["C", 0.3342, 0.0011, 0.0147], ["C", 0.1669, 0.1669, 0.0125], ["C", 0.3319, 0.5008, 0.0136], ["C", 0.5021, 0.8348, 0.0135], ["C", 0.4986, 0.3338, 0.0116], ["C", 0.6678, 0.6669, 0.0126], ["C", 0.8319, 0.0021, 0.0127], ["C", 0.6649, 0.1674, 0.0128], ["C", 0.8331, 0.5017, 0.0136], ["C", 0.9999, 0.8375, 0.0138], ["C", 0.9997, 0.3357, 0.0134], ["Si", 0.1668, 0.667, 0.0549], ["Si", 0.3337, 0.0005, 0.0548], ["Si", 0.1668, 0.1665, 0.0538], ["Si", 0.333, 0.4998, 0.0541], ["Si", 0.5009, 0.8338, 0.0542], ["Si", 0.4995, 0.3334, 0.0534], ["Si", 0.6667, 0.6666, 0.0538], ["Si", 0.8329, 0.0003, 0.0539], ["Si", 0.6663, 0.1667, 0.0539], ["Si", 0.833, 0.5001, 0.0544], ["Si", 0.9997, 0.8344, 0.0545], ["Si", 0.0, 0.3337, 0.0541], ["C", 0.1667, 0.5, 0.0678], ["C", 0.3333, 0.8333, 0.0678], ["C", 0.1667, 1.0, 0.0678], ["C", 0.3333, 0.3333, 0.0678], ["C", 0.5, 0.6667, 0.0678], ["C", 0.5, 0.1667, 0.0678], ["C", 0.6667, 0.5, 0.0678], ["C", 0.8333, 0.8333, 0.0678], ["C", 0.6667, 1.0, 0.0678], ["C", 0.8333, 0.3333, 0.0678], ["C", 0.0, 0.6667, 0.0678], ["C", 0.0, 0.1667, 0.0678], ["Si", 0.1667, 0.5, 0.1087], ["Si", 0.3333, 0.8333, 0.1087], ["Si", 0.1667, 1.0, 0.1087], ["Si", 0.3333, 0.3333, 0.1087], ["Si", 0.5, 0.6667, 0.1087], ["Si", 0.5, 0.1667, 0.1087], ["Si", 0.6667, 0.5, 0.1087], ["Si", 0.8333, 0.8333, 0.1087], ["Si", 0.6667, 1.0, 0.1087], ["Si", 0.8333, 0.3333, 0.1087], ["Si", 0.0, 0.6667, 0.1087], ["Si", 0.0, 0.1667, 0.1087], ["C", 0.1667, 0.6667, 0.1223], ["C", 0.3333, 0.0, 0.1223], ["C", 0.1667, 0.1667, 0.1223], ["C", 0.3333, 0.5, 0.1223], ["C", 0.5, 0.8333, 0.1223], ["C", 0.5, 0.3333, 0.1223], ["C", 0.6667, 0.6667, 0.1223], ["C", 0.8333, 0.0, 0.1223], ["C", 0.6667, 0.1667, 0.1223], ["C", 0.8333, 0.5, 0.1223], ["C", 0.0, 0.8333, 0.1223], ["C", 0.0, 0.3333, 0.1223], ["Si", 0.1667, 0.6667, 0.163], ["Si", 0.3333, 0.0, 0.163], ["Si", 0.1667, 0.1667, 0.163], ["Si", 0.3333, 0.5, 0.163], ["Si", 0.5, 0.8333, 0.163], ["Si", 0.5, 0.3333, 0.163], ["Si", 0.6667, 0.6667, 0.163], ["Si", 0.8333, 0.0, 0.163], ["Si", 0.6667, 0.1667, 0.163], ["Si", 0.8333, 0.5, 0.163], ["Si", 0.0, 0.8333, 0.163], ["Si", 0.0, 0.3333, 0.163], ["C", 1.0, 0.5, 0.1764], ["C", 0.1667, 0.8333, 0.1764], ["C", 0.0, 0.0, 0.1764], ["C", 0.1667, 0.3333, 0.1764], ["C", 0.3333, 0.6667, 0.1764], ["C", 0.3333, 0.1667, 0.1764], ["C", 0.5, 0.5, 0.1764], ["C", 0.6667, 0.8333, 0.1764], ["C", 0.5, 1.0, 0.1764], ["C", 0.6667, 0.3333, 0.1764], ["C", 0.8333, 0.6667, 0.1764], ["C", 0.8333, 0.1667, 0.1764], ["Si", 1.0, 0.5, 0.2173], ["Si", 0.1667, 0.8333, 0.2173], ["Si", 0.0, 0.0, 0.2173], ["Si", 0.1667, 0.3333, 0.2173], ["Si", 0.3333, 0.6667, 0.2173], ["Si", 0.3333, 0.1667, 0.2173], ["Si", 0.5, 0.5, 0.2173], ["Si", 0.6667, 0.8333, 0.2173], ["Si", 0.5, 1.0, 0.2173], ["Si", 0.6667, 0.3333, 0.2173], ["Si", 0.8333, 0.6667, 0.2173], ["Si", 0.8333, 0.1667, 0.2173], ["C", 0.1667, 0.6667, 0.2309], ["C", 0.3333, 0.0, 0.2309], ["C", 0.1667, 0.1667, 0.2309], ["C", 0.3333, 0.5, 0.2309], ["C", 0.5, 0.8333, 0.2309], ["C", 0.5, 0.3333, 0.2309], ["C", 0.6667, 0.6667, 0.2309], ["C", 0.8333, 0.0, 0.2309], ["C", 0.6667, 0.1667, 0.2309], ["C", 0.8333, 0.5, 0.2309], ["C", 0.0, 0.8333, 0.2309], ["C", 0.0, 0.3333, 0.2309], ["H", 0.1667, 0.6667, 0.254], ["H", 0.3333, 0.0, 0.254], ["H", 0.1667, 0.1667, 0.254], ["H", 0.3333, 0.5, 0.254], ["H", 0.5, 0.8333, 0.254], ["H", 0.5, 0.3333, 0.254], ["H", 0.6667, 0.6667, 0.254], ["H", 0.8333, 0.0, 0.254], ["H", 0.6667, 0.1667, 0.254], ["H", 0.8333, 0.5, 0.254], ["H", 0.0, 0.8333, 0.254], ["H", 0.0, 0.3333, 0.254], ["O", 0.9828, 0.0039, 0.963], ["O", 0.7714, 0.1709, 0.8479], ["Zr", 0.9966, 0.185, 0.9377], ["O", 0.3383, 0.5446, 0.6744], ["O", 0.5259, 0.1187, 0.9159], ["O", 0.4954, 0.0905, 0.8124], ["O", 0.4744, 0.9878, 0.9649], ["O", 0.7646, 0.6403, 0.8475], ["Zr", 0.9129, 0.137, 0.8745], ["O", 0.3324, 0.1982, 0.7794], ["O", 0.5027, 0.5296, 0.6267], ["O", 0.0361, 0.565, 0.743], ["O", 0.4019, 0.3614, 0.8845], ["Zr", 0.3271, 0.8617, 0.6547], ["O", 0.2999, 0.5296, 0.9114], ["O", 0.0411, 0.998, 0.6899], ["O", 0.5027, 0.0052, 0.6255], ["O", 0.2068, 0.7889, 0.918], ["O", 0.3373, 0.2606, 0.6777], ["O", 0.4762, 0.6218, 0.8635], ["O", 0.335, 0.6771, 0.9662], ["O", 0.5114, 0.8289, 0.9042], ["O", 0.6818, 0.3419, 0.964], ["Zr", 0.8082, 0.5086, 0.6568], ["Nb", 0.7389, 0.4792, 0.8172], ["O", 0.3671, 0.0352, 0.6765], ["O", 0.1058, 0.9349, 0.7999], ["O", 0.8121, 0.8605, 0.7944], ["O", 0.8542, 0.2235, 0.9092], ["O", 0.7929, 0.8786, 0.7333], ["Zr", 0.257, 0.429, 0.8741], ["O", 0.0249, 0.103, 0.7578], ["O", 0.623, 0.4026, 0.6783], ["Nb", 0.9495, 0.3472, 0.8193], ["O", 0.8888, 0.6975, 0.69], ["O", 0.3435, 0.1816, 0.6267], ["O", 0.3125, 0.1415, 0.8426], ["O", 0.0187, 0.0276, 0.6276], ["O", 0.1777, 0.8395, 0.6261], ["Nb", 0.5033, 0.6656, 0.655], ["O", 0.8316, 0.6563, 0.6271], ["O", 0.2322, 0.634, 0.8645], ["O", 0.7596, 0.3231, 0.8038], ["O", 0.9149, 0.9816, 0.8507], ["Zr", 0.137, 0.1718, 0.6599], ["O", 0.8768, 0.9958, 0.9107], ["Zr", 0.283, 0.9434, 0.8275], ["O", 0.3261, 0.1312, 0.9638], ["Zr", 0.1263, 0.4761, 0.6602], ["O", 0.2054, 0.6986, 0.682], ["O", 0.6443, 0.6639, 0.9136], ["O", 0.1518, 0.3209, 0.9645], ["O", 0.5851, 0.455, 0.7945], ["O", 0.575, 0.8916, 0.8359], ["O", 0.6566, 0.3395, 0.6272], ["Nb", 0.6523, 0.0654, 0.8145], ["O", 0.8658, 0.6867, 0.9644], ["O", 0.1659, 0.3432, 0.6274], ["O", 0.316, 0.3952, 0.8268], ["O", 0.8958, 0.6464, 0.7986], ["Nb", 0.4061, 0.304, 0.8147], ["O", 0.6436, 0.166, 0.6715], ["O", 0.9443, 0.7534, 0.9118], ["O", 0.0723, 0.4984, 0.7975], ["O", 0.8009, 0.9983, 0.6782], ["O", 0.9151, 0.4876, 0.846], ["Zr", 0.1602, 0.0334, 0.7618], ["O", 0.3271, 0.6729, 0.6272], ["Nb", 0.4422, 0.7893, 0.8684], ["O", 0.6515, 0.8407, 0.6262], ["O", 0.9514, 0.4868, 0.6822], ["Nb", 0.3355, 0.9942, 0.9378], ["Nb", 0.6799, 0.0362, 0.6545], ["O", 0.4875, 0.5147, 0.9637], ["Zr", 0.4563, 0.6499, 0.9376], ["O", 0.5091, 0.851, 0.6688], ["Nb", 0.4784, 0.2287, 0.6613], ["Zr", 0.6062, 0.539, 0.879], ["Zr", 0.9222, 0.8332, 0.8288], ["Nb", 0.8235, 0.9898, 0.7685], ["O", 0.6472, 0.3804, 0.8975], ["O", 0.3864, 0.9422, 0.8645], ["O", 0.8168, 0.1573, 0.6257], ["Zr", 0.0826, 0.6853, 0.7779], ["O", 0.275, 0.0728, 0.9076], ["O", 0.989, 0.4945, 0.6276], ["O", 0.168, 0.8429, 0.9665], ["O", 0.0571, 0.327, 0.8503], ["O", 0.8374, 0.1823, 0.9639], ["Nb", 0.0279, 0.6771, 0.939], ["Zr", 0.4424, 0.1914, 0.8821], ["O", 0.0647, 0.29, 0.6782], ["O", 0.6484, 0.9936, 0.7751], ["Zr", 0.0492, 0.6364, 0.8742], ["O", 0.6662, 0.8202, 0.9632], ["O", 0.2682, 0.8027, 0.798], ["Zr", 0.0474, 0.6716, 0.7085], ["O", 0.0831, 0.8082, 0.85], ["O", 0.6598, 0.7089, 0.6787], ["O", 0.9528, 0.5173, 0.911], ["O", 0.8811, 0.1647, 0.7986], ["Nb", 0.8454, 0.8612, 0.6951], ["O", 0.5722, 0.3593, 0.8445], ["Zr", 0.7303, 0.2963, 0.9258], ["O", 0.1056, 0.2478, 0.8979], ["O", 0.1148, 0.8413, 0.7431], ["O", 0.0063, 0.5275, 0.9658], ["Zr", 0.8248, 0.8235, 0.9342]]}, "structure_after_r2scan": {"lattice_angstrom": [[9.228, 5.328, 0.0], [-9.228, 5.328, 0.0], [0.0, 0.0, 46.346]], "sites_fractional": [["Si", 0.9972, 0.4986, 0.5916], ["Si", 0.1659, 0.8342, 0.5913], ["Si", 0.002, 0.0036, 0.5924], ["Si", 0.1671, 0.335, 0.5912], ["Si", 0.331, 0.6675, 0.5912], ["Si", 0.3341, 0.1693, 0.5913], ["Si", 0.5005, 0.5051, 0.5911], ["Si", 0.6655, 0.835, 0.5909], ["Si", 0.4996, 0.0009, 0.5901], ["Si", 0.664, 0.3335, 0.5911], ["Si", 0.8331, 0.6666, 0.5922], ["Si", 0.8317, 0.1654, 0.5905], ["C", 0.1641, 0.6659, 0.578], ["C", 0.333, 0.0019, 0.5777], ["C", 0.1679, 0.169, 0.5779], ["C", 0.3327, 0.5019, 0.5778], ["C", 0.4981, 0.8334, 0.5773], ["C", 0.4996, 0.3365, 0.5781], ["C", 0.6682, 0.6692, 0.578], ["C", 0.8338, 0.0001, 0.5778], ["C", 0.6659, 0.1681, 0.5775], ["C", 0.8319, 0.4994, 0.578], ["C", 0.9992, 0.8347, 0.5788], ["C", 0.9992, 0.3332, 0.5781], ["Si", 0.166, 0.6662, 0.5372], ["Si", 0.3331, 0.0003, 0.537], ["Si", 0.1669, 0.167, 0.5372], ["Si", 0.3331, 0.5003, 0.5371], ["Si", 0.4994, 0.833, 0.5369], ["Si", 0.4998, 0.334, 0.5371], ["Si", 0.6673, 0.6673, 0.5372], ["Si", 0.8336, 0.9996, 0.5372], ["Si", 0.6665, 0.167, 0.5369], ["Si", 0.8331, 0.4998, 0.5372], ["Si", 0.9996, 0.8335, 0.5376], ["Si", 0.9998, 0.3332, 0.5372], ["C", 0.1667, 0.5, 0.5235], ["C", 0.3333, 0.8333, 0.5235], ["C", 0.1667, 1.0, 0.5235], ["C", 0.3333, 0.3333, 0.5235], ["C", 0.5, 0.6667, 0.5235], ["C", 0.5, 0.1667, 0.5235], ["C", 0.6667, 0.5, 0.5235], ["C", 0.8333, 0.8333, 0.5235], ["C", 0.6667, 1.0, 0.5235], ["C", 0.8333, 0.3333, 0.5235], ["C", 0.0, 0.6667, 0.5235], ["C", 0.0, 0.1667, 0.5235], ["Si", 0.1667, 0.5, 0.4826], ["Si", 0.3333, 0.8333, 0.4826], ["Si", 0.1667, 1.0, 0.4826], ["Si", 0.3333, 0.3333, 0.4826], ["Si", 0.5, 0.6667, 0.4826], ["Si", 0.5, 0.1667, 0.4826], ["Si", 0.6667, 0.5, 0.4826], ["Si", 0.8333, 0.8333, 0.4826], ["Si", 0.6667, 1.0, 0.4826], ["Si", 0.8333, 0.3333, 0.4826], ["Si", 0.0, 0.6667, 0.4826], ["Si", 0.0, 0.1667, 0.4826], ["C", 0.1667, 0.6667, 0.469], ["C", 0.3333, 0.0, 0.469], ["C", 0.1667, 0.1667, 0.469], ["C", 0.3333, 0.5, 0.469], ["C", 0.5, 0.8333, 0.469], ["C", 0.5, 0.3333, 0.469], ["C", 0.6667, 0.6667, 0.469], ["C", 0.8333, 0.0, 0.469], ["C", 0.6667, 0.1667, 0.469], ["C", 0.8333, 0.5, 0.469], ["C", 0.0, 0.8333, 0.469], ["C", 0.0, 0.3333, 0.469], ["Si", 0.1667, 0.6667, 0.4283], ["Si", 0.3333, 0.0, 0.4283], ["Si", 0.1667, 0.1667, 0.4283], ["Si", 0.3333, 0.5, 0.4283], ["Si", 0.5, 0.8333, 0.4283], ["Si", 0.5, 0.3333, 0.4283], ["Si", 0.6667, 0.6667, 0.4283], ["Si", 0.8333, 0.0, 0.4283], ["Si", 0.6667, 0.1667, 0.4283], ["Si", 0.8333, 0.5, 0.4283], ["Si", 0.0, 0.8333, 0.4283], ["Si", 0.0, 0.3333, 0.4283], ["C", 1.0, 0.5, 0.4148], ["C", 0.1667, 0.8333, 0.4148], ["C", 0.0, 0.0, 0.4148], ["C", 0.1667, 0.3333, 0.4148], ["C", 0.3333, 0.6667, 0.4148], ["C", 0.3333, 0.1667, 0.4148], ["C", 0.5, 0.5, 0.4148], ["C", 0.6667, 0.8333, 0.4148], ["C", 0.5, 1.0, 0.4148], ["C", 0.6667, 0.3333, 0.4148], ["C", 0.8333, 0.6667, 0.4148], ["C", 0.8333, 0.1667, 0.4148], ["Si", 1.0, 0.5, 0.374], ["Si", 0.1667, 0.8333, 0.374], ["Si", 0.0, 0.0, 0.374], ["Si", 0.1667, 0.3333, 0.374], ["Si", 0.3333, 0.6667, 0.374], ["Si", 0.3333, 0.1667, 0.374], ["Si", 0.5, 0.5, 0.374], ["Si", 0.6667, 0.8333, 0.374], ["Si", 0.5, 1.0, 0.374], ["Si", 0.6667, 0.3333, 0.374], ["Si", 0.8333, 0.6667, 0.374], ["Si", 0.8333, 0.1667, 0.374], ["C", 0.1667, 0.6667, 0.3604], ["C", 0.3333, 0.0, 0.3604], ["C", 0.1667, 0.1667, 0.3604], ["C", 0.3333, 0.5, 0.3604], ["C", 0.5, 0.8333, 0.3604], ["C", 0.5, 0.3333, 0.3604], ["C", 0.6667, 0.6667, 0.3604], ["C", 0.8333, 0.0, 0.3604], ["C", 0.6667, 0.1667, 0.3604], ["C", 0.8333, 0.5, 0.3604], ["C", 0.0, 0.8333, 0.3604], ["C", 0.0, 0.3333, 0.3604], ["H", 0.1667, 0.6667, 0.3373], ["H", 0.3333, 0.0, 0.3373], ["H", 0.1667, 0.1667, 0.3373], ["H", 0.3333, 0.5, 0.3373], ["H", 0.5, 0.8333, 0.3373], ["H", 0.5, 0.3333, 0.3373], ["H", 0.6667, 0.6667, 0.3373], ["H", 0.8333, 0.0, 0.3373], ["H", 0.6667, 0.1667, 0.3373], ["H", 0.8333, 0.5, 0.3373], ["H", 0.0, 0.8333, 0.3373], ["H", 0.0, 0.3333, 0.3373], ["Si", 0.0001, 0.5003, 0.0006], ["Si", 0.1672, 0.8324, 0.0014], ["Si", 0.9991, 0.9995, 0.0003], ["Si", 0.1669, 0.3328, 0.0], ["Si", 0.3335, 0.6667, 0.0002], ["Si", 0.332, 0.1592, 0.999], ["Si", 0.4974, 0.4978, 0.9992], ["Si", 0.6665, 0.8295, 0.9993], ["Si", 0.5008, 0.9997, 1.0], ["Si", 0.6684, 0.3321, 0.9995], ["Si", 0.8379, 0.6655, 0.0008], ["Si", 0.8325, 0.1663, 0.0005], ["C", 0.1669, 0.6661, 0.0138], ["C", 0.334, 0.9971, 0.0141], ["C", 0.1678, 0.1651, 0.0128], ["C", 0.3324, 0.4992, 0.0136], ["C", 0.502, 0.8333, 0.013], ["C", 0.4987, 0.3302, 0.0118], ["C", 0.668, 0.6639, 0.0129], ["C", 0.832, 0.9984, 0.0132], ["C", 0.6665, 0.1655, 0.0137], ["C", 0.8332, 0.4983, 0.0139], ["C", 0.0017, 0.8346, 0.0139], ["C", 0.9999, 0.3331, 0.0134], ["Si", 0.1668, 0.6665, 0.0545], ["Si", 0.3335, 0.9995, 0.0546], ["Si", 0.1672, 0.1663, 0.054], ["Si", 0.333, 0.4997, 0.0542], ["Si", 0.5007, 0.8335, 0.0541], ["Si", 0.4994, 0.3325, 0.0536], ["Si", 0.6667, 0.666, 0.054], ["Si", 0.8326, 0.9994, 0.0542], ["Si", 0.6665, 0.1662, 0.0543], ["Si", 0.8329, 0.4994, 0.0544], ["Si", 0.0004, 0.8339, 0.0546], ["Si", 0.9999, 0.3335, 0.0543], ["C", 0.1667, 0.5, 0.0678], ["C", 0.3333, 0.8333, 0.0678], ["C", 0.1667, 1.0, 0.0678], ["C", 0.3333, 0.3333, 0.0678], ["C", 0.5, 0.6667, 0.0678], ["C", 0.5, 0.1667, 0.0678], ["C", 0.6667, 0.5, 0.0678], ["C", 0.8333, 0.8333, 0.0678], ["C", 0.6667, 1.0, 0.0678], ["C", 0.8333, 0.3333, 0.0678], ["C", 0.0, 0.6667, 0.0678], ["C", 0.0, 0.1667, 0.0678], ["Si", 0.1667, 0.5, 0.1087], ["Si", 0.3333, 0.8333, 0.1087], ["Si", 0.1667, 1.0, 0.1087], ["Si", 0.3333, 0.3333, 0.1087], ["Si", 0.5, 0.6667, 0.1087], ["Si", 0.5, 0.1667, 0.1087], ["Si", 0.6667, 0.5, 0.1087], ["Si", 0.8333, 0.8333, 0.1087], ["Si", 0.6667, 1.0, 0.1087], ["Si", 0.8333, 0.3333, 0.1087], ["Si", 0.0, 0.6667, 0.1087], ["Si", 0.0, 0.1667, 0.1087], ["C", 0.1667, 0.6667, 0.1223], ["C", 0.3333, 0.0, 0.1223], ["C", 0.1667, 0.1667, 0.1223], ["C", 0.3333, 0.5, 0.1223], ["C", 0.5, 0.8333, 0.1223], ["C", 0.5, 0.3333, 0.1223], ["C", 0.6667, 0.6667, 0.1223], ["C", 0.8333, 0.0, 0.1223], ["C", 0.6667, 0.1667, 0.1223], ["C", 0.8333, 0.5, 0.1223], ["C", 0.0, 0.8333, 0.1223], ["C", 0.0, 0.3333, 0.1223], ["Si", 0.1667, 0.6667, 0.163], ["Si", 0.3333, 0.0, 0.163], ["Si", 0.1667, 0.1667, 0.163], ["Si", 0.3333, 0.5, 0.163], ["Si", 0.5, 0.8333, 0.163], ["Si", 0.5, 0.3333, 0.163], ["Si", 0.6667, 0.6667, 0.163], ["Si", 0.8333, 0.0, 0.163], ["Si", 0.6667, 0.1667, 0.163], ["Si", 0.8333, 0.5, 0.163], ["Si", 0.0, 0.8333, 0.163], ["Si", 0.0, 0.3333, 0.163], ["C", 1.0, 0.5, 0.1764], ["C", 0.1667, 0.8333, 0.1764], ["C", 0.0, 0.0, 0.1764], ["C", 0.1667, 0.3333, 0.1764], ["C", 0.3333, 0.6667, 0.1764], ["C", 0.3333, 0.1667, 0.1764], ["C", 0.5, 0.5, 0.1764], ["C", 0.6667, 0.8333, 0.1764], ["C", 0.5, 1.0, 0.1764], ["C", 0.6667, 0.3333, 0.1764], ["C", 0.8333, 0.6667, 0.1764], ["C", 0.8333, 0.1667, 0.1764], ["Si", 1.0, 0.5, 0.2173], ["Si", 0.1667, 0.8333, 0.2173], ["Si", 0.0, 0.0, 0.2173], ["Si", 0.1667, 0.3333, 0.2173], ["Si", 0.3333, 0.6667, 0.2173], ["Si", 0.3333, 0.1667, 0.2173], ["Si", 0.5, 0.5, 0.2173], ["Si", 0.6667, 0.8333, 0.2173], ["Si", 0.5, 1.0, 0.2173], ["Si", 0.6667, 0.3333, 0.2173], ["Si", 0.8333, 0.6667, 0.2173], ["Si", 0.8333, 0.1667, 0.2173], ["C", 0.1667, 0.6667, 0.2309], ["C", 0.3333, 0.0, 0.2309], ["C", 0.1667, 0.1667, 0.2309], ["C", 0.3333, 0.5, 0.2309], ["C", 0.5, 0.8333, 0.2309], ["C", 0.5, 0.3333, 0.2309], ["C", 0.6667, 0.6667, 0.2309], ["C", 0.8333, 0.0, 0.2309], ["C", 0.6667, 0.1667, 0.2309], ["C", 0.8333, 0.5, 0.2309], ["C", 0.0, 0.8333, 0.2309], ["C", 0.0, 0.3333, 0.2309], ["H", 0.1667, 0.6667, 0.254], ["H", 0.3333, 0.0, 0.254], ["H", 0.1667, 0.1667, 0.254], ["H", 0.3333, 0.5, 0.254], ["H", 0.5, 0.8333, 0.254], ["H", 0.5, 0.3333, 0.254], ["H", 0.6667, 0.6667, 0.254], ["H", 0.8333, 0.0, 0.254], ["H", 0.6667, 0.1667, 0.254], ["H", 0.8333, 0.5, 0.254], ["H", 0.0, 0.8333, 0.254], ["H", 0.0, 0.3333, 0.254], ["O", 0.9854, 0.9972, 0.9643], ["O", 0.8068, 0.1535, 0.8491], ["Zr", 0.0076, 0.1772, 0.9383], ["O", 0.341, 0.5382, 0.674], ["O", 0.5187, 0.0681, 0.9127], ["O", 0.5261, 0.0739, 0.8163], ["O", 0.4991, 0.0089, 0.9641], ["O", 0.8012, 0.6152, 0.8514], ["Zr", 0.9362, 0.1144, 0.8756], ["O", 0.3649, 0.1617, 0.7829], ["O", 0.503, 0.525, 0.6264], ["O", 0.0386, 0.5327, 0.7419], ["O", 0.4451, 0.3553, 0.8901], ["Zr", 0.3269, 0.854, 0.6543], ["O", 0.3167, 0.5187, 0.9092], ["O", 0.0451, 0.9866, 0.6869], ["O", 0.5023, 0.0012, 0.6258], ["O", 0.217, 0.7896, 0.9157], ["O", 0.3442, 0.2546, 0.678], ["O", 0.5313, 0.5966, 0.8642], ["O", 0.3394, 0.6746, 0.9651], ["O", 0.5355, 0.8064, 0.9015], ["O", 0.68, 0.3267, 0.9646], ["Zr", 0.811, 0.4998, 0.6553], ["Nb", 0.785, 0.4577, 0.8232], ["O", 0.3691, 0.0277, 0.6763], ["O", 0.126, 0.9269, 0.8034], ["O", 0.8335, 0.8359, 0.7945], ["O", 0.8663, 0.2072, 0.9107], ["O", 0.8114, 0.8663, 0.7331], ["Zr", 0.2883, 0.3981, 0.8745], ["O", 0.0525, 0.0762, 0.7591], ["O", 0.629, 0.3933, 0.6781], ["Nb", 0.994, 0.3299, 0.82], ["O", 0.8947, 0.6869, 0.6897], ["O", 0.3392, 0.1768, 0.627], ["O", 0.35, 0.1187, 0.8461], ["O", 0.0165, 0.0225, 0.6272], ["O", 0.1783, 0.8362, 0.6263], ["Nb", 0.506, 0.6603, 0.6546], ["O", 0.8306, 0.6516, 0.6273], ["O", 0.2765, 0.5797, 0.8579], ["O", 0.7952, 0.2983, 0.8066], ["O", 0.9313, 0.952, 0.8535], ["Zr", 0.1469, 0.1669, 0.6578], ["O", 0.8936, 0.9813, 0.9122], ["Zr", 0.3038, 0.9204, 0.8261], ["O", 0.3231, 0.124, 0.9639], ["Zr", 0.1289, 0.4658, 0.6593], ["O", 0.2046, 0.6892, 0.6818], ["O", 0.6493, 0.6456, 0.9176], ["O", 0.1532, 0.3206, 0.965], ["O", 0.6297, 0.4282, 0.7986], ["O", 0.6129, 0.8789, 0.8362], ["O", 0.6559, 0.3329, 0.6269], ["Nb", 0.6888, 0.0567, 0.815], ["O", 0.867, 0.6784, 0.9655], ["O", 0.1681, 0.3394, 0.6268], ["O", 0.3616, 0.3685, 0.829], ["O", 0.9235, 0.622, 0.8006], ["Nb", 0.4524, 0.279, 0.816], ["O", 0.6447, 0.1548, 0.6717], ["O", 0.9177, 0.7087, 0.9125], ["O", 0.1133, 0.473, 0.7959], ["O", 0.8015, 0.9882, 0.6788], ["O", 0.9691, 0.4739, 0.8453], ["Zr", 0.1854, 0.0052, 0.7639], ["O", 0.3281, 0.6685, 0.6272], ["Nb", 0.4848, 0.7466, 0.865], ["O", 0.6525, 0.8376, 0.6262], ["O", 0.9501, 0.4701, 0.6818], ["Nb", 0.3323, 0.9848, 0.9378], ["Nb", 0.6827, 0.0273, 0.6543], ["O", 0.486, 0.5043, 0.9644], ["Zr", 0.4608, 0.6376, 0.9376], ["O", 0.5093, 0.8434, 0.6689], ["Nb", 0.4825, 0.2214, 0.6609], ["Zr", 0.6631, 0.5254, 0.8866], ["Zr", 0.9425, 0.81, 0.8299], ["Nb", 0.8492, 0.9689, 0.7688], ["O", 0.6761, 0.3485, 0.9038], ["O", 0.3575, 0.8395, 0.8609], ["O", 0.8173, 0.1527, 0.6257], ["Zr", 0.0976, 0.6462, 0.7768], ["O", 0.2878, 0.0683, 0.9081], ["O", 0.9893, 0.4904, 0.6274], ["O", 0.1695, 0.8314, 0.9649], ["O", 0.0937, 0.2857, 0.8488], ["O", 0.8345, 0.1685, 0.9647], ["Nb", 0.0319, 0.6573, 0.9362], ["Zr", 0.473, 0.1866, 0.8835], ["O", 0.0724, 0.2814, 0.6775], ["O", 0.6778, 0.9798, 0.7767], ["Zr", 0.1432, 0.6512, 0.8732], ["O", 0.6667, 0.8153, 0.9634], ["O", 0.2868, 0.7961, 0.7936], ["Zr", 0.0438, 0.6466, 0.7081], ["O", 0.1048, 0.785, 0.8492], ["O", 0.664, 0.7001, 0.6779], ["O", 0.0231, 0.532, 0.9075], ["O", 0.9136, 0.144, 0.7993], ["Nb", 0.8527, 0.8521, 0.6935], ["O", 0.6129, 0.3353, 0.849], ["Zr", 0.7062, 0.215, 0.9331], ["O", 0.1258, 0.2328, 0.9002], ["O", 0.1205, 0.8104, 0.7452], ["O", 0.0032, 0.5158, 0.9651], ["Zr", 0.8269, 0.8097, 0.937]]}, "definitions": "The barrier for holes is the channel's valence edge less the insulator's, and that for electrons is the insulator's conduction edge less the channel's. By our own rule, the glass's valence edge passes over one filled level for every 20 anions, which in oxides usually puts it 0.2 to 0.7 eV under the highest, and with nitrogen can put it further. Its conduction edge passes over up to as many empty levels that are spread over fewer than ten atoms.", "run_times": ["r²SCAN and HSE06 on the channel's crystal (8 atoms): 8 s on 16 vCPUs (Intel Xeon).", "melt, quench and vibrations of the glass with PET-MAD, 6 runs (96 atoms): 1,374 to 2,342 s each on 4 vCPUs (AMD EPYC).", "r²SCAN relaxation of the glass in the DFT code, 6 runs (96 atoms): 196 to 757 s each on 16 vCPUs (Intel Xeon).", "levels of the glass in the DFT code, once with HSE06 and twice with dielectric-dependent PBE0, 6 runs (96 atoms): 239 to 352 s each on 16 vCPUs (AMD EPYC, Intel Xeon).", "melt and quench of the insulator on the channel with PET-MAD, 10 runs (276 atoms): 1,049 to 2,522 s each on 16 vCPUs (AMD EPYC, Intel Xeon).", "r²SCAN relaxation of the stack in the DFT code, 10 runs (372 atoms): 208 to 604 s each on 16 vCPUs (Intel Xeon)."]}